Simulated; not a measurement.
{"formula": "TlAgTeO3", "space_group": "Iba2", "property": "refractive index and optical absorption", "method": {"name": "r²SCAN+rVV10 by independent particles, moved to HSE06's gap, without excitons, local fields, phonons or spin–orbit coupling", "program": "dft", "known_error": "In our tests on 54 crystals with direct gaps over 1.2 eV, it missed the refractive index measured below the gap by 3% on average, while Abbe numbers were about a quarter too high, and absorption near the edge was often only half the measured."}, "notes": ["Local fields would lower the index and the absorption most for light polarised perpendicular to its layers. In our tests on four layered semiconductors, that index less the one within the layers was 0.2 to 0.6 too high, so a large birefringence may be half the real one, and a small one many times too small or of the wrong sign. If p, d or f levels of Tl and Te form a band edge, spin–orbit coupling mixes them, which can brighten a weak or forbidden transition, though not one that parity forbids, and can shrink the spread between polarisations.", "The onsets share the error of HSE06's gap. In our tests on 80 compounds of Cu or Ag, HSE06 missed the measured gap by 0.35 eV on average, and was usually too narrow.", "Coordinates of k are in the reciprocal axes of the conventional cell.", "The remaining notes are on the crystal's structure and ground state.", "r²SCAN+rVV10 puts Cu's and Ag's filled d levels too high, so such a compound's gap is typically 0.8 to 1.5 eV too narrow, and can close.", "With spin–orbit coupling a gap in r²SCAN+rVV10 is usually too narrow, so it needn't be nearer the real one than the gap without."], "caution": "Some of these results are doubtful; see the notes after them.", "values": {"refractive_index_at_long_wavelengths": 2.3, "electronic_permittivity": 5.31, "refractive_index_at_589_nm": 2.43, "refractive_index_at_589_nm_by_polarisation": {"along a": 2.4, "along b": 2.44, "along c": 2.46}, "birefringence_at_long_wavelengths": 0.048, "birefringence_at_589_nm": 0.062, "abbe_number": 13, "onset_of_direct_absorption_at_1_per_μm_eV": 3.36, "onset_above_band_gap_eV": 0.08, "onset_of_direct_absorption_at_10_per_μm_eV": 3.64, "direct_absorption_at_589_nm_per_μm": 0, "efficiency_of_an_ideal_solar_cell_0.5_μm_thick_by_direct_absorption_percent": 1.9}, "structure": {"cell": {"a": 11.119, "b": 14.885, "c": 5.036}, "sites": [["Tl", "8c", 0.1172, 0.0915, 0], ["Ag", "8c", 0.1138, 0.2385, 0.4719], ["Te", "8c", 0.133, 0.3961, 0.9539], ["O", "8c", 0.1082, 0.2721, -0.0046], ["O", "8c", 0.1532, 0.3941, 0.5825], ["O", "8c", 0.2019, 0.0995, 0.536]], "relaxed_in": "r²SCAN+rVV10", "starting_structure": "a calculated one from the Materials Project"}, "ground_state": {"method": "r²SCAN+rVV10", "program": "dft", "energy_above_hull_meV_per_atom": 50, "magnetic_order": "none"}, "notes_on_the_results": {"notes": ["Every transition is moved up by 0.73 eV, which makes the least direct gap 3.32 eV, as in HSE06. The band gap in HSE06 is 3.28 eV, and without phonons nothing is absorbed between the two.", "The transition across r²SCAN+rVV10's least direct gap, at a point near k = (0, 0.34, 0.4), is weak: its Kane energy 2|p|²/m is 0.16 eV, as a mean over polarisations (0.07 along a, 0.04 along b and 0.36 along c). That is summed over the 2 transitions within about 0.03 eV of the lowest. The first transition at that point whose mean Kane energy is 1 eV or more lies 0.76 eV higher.", "Some polarisation reaches 1 per μm at 3.33 eV, and at 3.45 eV all of them do, a spread of 0.12 eV. By axis, it is first reached at 3.45 eV along a, 3.38 eV along b and 3.33 eV along c.", "Up to 10 eV, the mean ε₂, smoothed by 0.1 eV, has a peak of 6.3 at 4.9 eV.", "Spin–orbit coupling, which is left out, narrows the least direct gap by 0.13 eV, and may move the onsets by as much.", "The remaining notes are on the crystal's structure and ground state.", "The ground state's band edges weren't searched for again with spin–orbit coupling, so its gap with that may be too wide."]}, "run_times": {"this_property": ["HSE06 single point with band energies (24 atoms, 24 k-points, bands at 6 k-points): 72 s on 16 vCPUs (AMD EPYC).", "r²SCAN+rVV10 single point with independent-particle optics (24 atoms, 48 k-points, 12-point k-mesh for the optics, 216 bands, k·p interpolation between the k-points): 2.6 min on 4 vCPUs (AMD EPYC).", "r²SCAN+rVV10 single point with independent-particle optics (24 atoms, 48 k-points, 1 k-point for the optics, 41 empty bands): 1.8 min on 4 vCPUs (AMD EPYC).", "Together these used 37 vCPU-minutes."]}}